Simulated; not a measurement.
{"material": "amorphous SiO₂/largely crystalline HfO₂ with an oxide layer of 75% Nb and 25% Sc", "family": "dipole layers between amorphous silica and largely crystalline hafnia", "design": {"dopant": "Sc", "codopant": "Nb", "share": 75}, "added_cations_1e14_per_cm2": {"Nb": 5.44, "Sc": 1.81}, "method": "Learned potentials made this structure. NEP89 quenched the two films, and PET-MAD relaxed them, and then, with every mass set to 25 u, melted the middle of the stack at 5000 K, held it at 3200 K for 4.5 ps, cooled it to 1400 K in 9 ps and then to 100 K, and relaxed it. r²SCAN at 500 eV (PAW, Γ point, dipole correction) then relaxed it for up to 12 steps, towards 0.12 eV/Å. Atoms tagged 0 stayed where the potentials put them, and those tagged 2 moved as one body. The undoped stacks' and crystalline oxides' values were calculated beforehand in the DFT code, with the same PAW files. A threshold shift is the vacuum step of a blank, which is the same stack with a layer of HfO₂, less this stack's.", "check_against_measurements": "This method missed its check: for six elements, differences between mean shifts were 0.32 V off, where 0.25 was allowed and predicting no change gives 0.44. That supports a large change's direction, and not its size. The other quantities are unchecked. No measured shift was compared for Nb. Measured with Sc alone, in other stacks: −0.05 V for a whole film of its oxide, with fixed charge taken out (Adachi et al., ECS Transactions 11(4), 157, 2007).", "limits": "There is no silicon channel, gate metal or fixed charge, and the layer was put at the interface by hand. The potentials have no explicit long-range electrostatics. PET-MAD's energies favour large dipoles more than r²SCAN's do, so it probably exaggerates differences between layers. The slab's free faces can set its gap. The melt's height is fixed by an assumed volume for each oxide, which the added thickness mostly repeats.", "note": "This is one small glass. Its step scatters from glass to glass by 0.6 to 1.2 V, depending on the layer, so only the mean of many is a prediction. A state's shares are as the DFT code divides it among the atoms, and another division would give other shares.", "zero_of_the_shifts": "The blank only adds HfO₂ to HfO₂, which should shift nothing, yet its vacuum step lies 0.26 ± 0.05 V from that of the stack with no layer, for an unknown cause. So the zero of these shifts is unsure by about that much, and those from the blank were mostly more negative than the measured ones. This layer's mean shift is negative from the blank and positive from the stack with no layer, so the calculation doesn't show which way it moves a threshold.", "threshold_shift_of_all_cells_V": {"mean": -0.205, "standard_error": 0.066, "cells": 126, "mean_from_the_stack_with_no_layer": 0.056}, "r2SCAN": {"vacuum_step_hafnia_less_silica_eV": -2.624, "slab_gap_eV": 2.79, "highest_filled_state_shares": {"Si": 0.04, "O": 0.96, "Hf": 0.0, "Nb": 0.0, "Sc": 0.0}, "lowest_empty_state_shares": {"Si": 0.01, "O": 0.3, "Hf": 0.02, "Nb": 0.67, "Sc": 0.01}, "threshold_shift_V": 0.998, "largest_force_left_eV_per_angstrom": 0.119, "dopants": {"Nb": {"effective_coordination_number": 4.35, "oxygen_bond_angstrom": 1.895, "share_of_its_oxygens_on_Si": 0.21, "share_of_its_oxygens_on_Hf": 0.5}, "Sc": {"effective_coordination_number": 5.06, "oxygen_bond_angstrom": 2.097, "share_of_its_oxygens_on_Si": 0.1, "share_of_its_oxygens_on_Hf": 0.6}}, "Si_O_Si_bridges": 46, "oxygens_on_one_Si": 5, "O_O_bonds": 0}, "structure_from_the_learned_potentials": {"cell_angstrom": [10.5, 10.5, 30.0], "elements": "Si Si O O Si O O Si O Si Si Si O O O O Si Si O O O O Si O O O O O Si O Si O O O O O Si O Si O Si O O O O O O O O O Si O Si Si Si Si O Si O O O O O Si Si O O O O O O Si O O O O O O Hf O O O O O Hf O O Hf O Hf O O Hf O O O Hf Hf O Hf Hf O O Hf O O O O Hf Hf O Hf Hf Hf O O O O Hf O O O O O O O Hf O Hf Hf O O Hf O O O O Hf Hf Hf O Hf O O O Nb Nb O Nb O O O Sc O O O O Nb O O O Sc O O O Nb O O Nb O", "tags": "10011110111001011101001010100101101010011100011111101000111000010011101011221221211222222111112112122221121222212121111222111111212221212121112211111111111111111111111111", "positions_angstrom": [[7.168, 4.72, 13.147], [10.06, 7.42, 6.529], [2.42, 7.739, 7.668], [3.609, 8.136, 9.992], [9.547, 10.382, 13.732], [0.623, 3.515, 9.626], [6.246, 5.686, 10.171], [6.4, 3.985, 7.076], [5.664, 10.168, 10.771], [2.534, 1.675, 12.078], [8.364, 2.33, 12.008], [7.18, 6.887, 6.223], [9.618, 8.591, 7.581], [4.128, 1.373, 12.103], [2.889, 2.609, 8.592], [0.641, 9.352, 10.004], [0.57, 3.624, 11.238], [7.551, 4.739, 9.806], [6.654, 5.325, 6.133], [0.221, 5.139, 11.686], [2.307, 5.9, 5.872], [6.117, 7.909, 5.492], [5.023, 5.291, 11.164], [0.992, 3.598, 7.066], [4.132, 4.282, 10.247], [8.722, 7.001, 5.663], [9.749, 7.578, 11.377], [6.251, 1.048, 8.639], [8.091, 9.01, 7.946], [7.749, 3.553, 10.859], [3.432, 8.661, 8.518], [1.982, 0.787, 10.85], [2.049, 1.239, 13.577], [0.709, 1.144, 8.513], [8.229, 5.779, 12.503], [4.889, 4.062, 7.645], [9.388, 6.026, 11.388], [2.571, 5.163, 8.346], [4.986, 8.916, 6.117], [1.791, 7.886, 11.897], [1.526, 0.095, 9.454], [10.421, 9.674, 12.595], [0.806, 8.001, 5.625], [0.138, 6.085, 7.29], [6.625, 2.439, 6.494], [5.884, 0.032, 13.426], [7.744, 1.157, 10.998], [0.191, 2.785, 18.716], [9.972, 2.595, 11.775], [8.844, 5.707, 9.904], [3.367, 7.886, 11.555], [2.778, 10.134, 8.51], [0.424, 8.645, 11.457], [1.266, 2.675, 8.4], [3.678, 4.028, 8.712], [6.469, 0.862, 7.015], [4.116, 6.488, 11.797], [4.882, 10.44, 12.134], [7.751, 3.234, 13.286], [7.447, 4.266, 8.275], [7.717, 10.283, 6.959], [4.834, 8.659, 7.724], [3.55, 8.438, 5.431], [6.914, 0.302, 9.949], [1.484, 5.181, 7.12], [7.299, 7.582, 7.709], [2.021, 3.19, 11.868], [7.843, 9.565, 9.436], [8.702, 1.104, 13.248], [5.354, 0.035, 6.09], [3.965, 9.138, 12.402], [2.321, 7.546, 6.053], [1.934, 7.796, 17.226], [4.111, 6.005, 15.442], [3.632, 4.394, 24.518], [6.078, 7.888, 24.566], [7.867, 0.87, 20.52], [6.397, 6.136, 22.754], [7.514, 0.888, 23.034], [10.349, 7.842, 20.68], [3.677, 6.133, 22.558], [0.178, 6.214, 18.745], [2.527, 8.09, 20.866], [8.931, 9.636, 22.557], [7.515, 4.387, 23.04], [8.885, 7.888, 24.515], [3.631, 0.889, 24.509], [2.266, 7.885, 23.036], [6.073, 0.884, 24.559], [1.573, 4.37, 19.162], [3.763, 9.297, 15.851], [10.359, 0.947, 20.566], [9.204, 9.585, 20.41], [5.07, 8.017, 20.565], [8.879, 0.89, 24.51], [6.018, 8.03, 14.92], [1.369, 7.904, 19.247], [10.179, 6.136, 24.143], [7.363, 7.201, 17.047], [2.266, 4.387, 23.04], [4.931, 9.634, 24.137], [6.396, 2.638, 22.752], [1.151, 9.637, 22.756], [6.572, 4.208, 19.15], [2.68, 2.604, 19.03], [6.076, 4.383, 24.569], [2.536, 0.826, 20.903], [8.925, 2.641, 22.558], [4.928, 6.135, 24.145], [2.263, 0.888, 23.038], [3.676, 2.644, 22.559], [9.306, 6.084, 20.536], [7.518, 7.886, 23.039], [4.116, 2.452, 20.484], [1.147, 6.136, 22.749], [0.236, 9.582, 18.904], [2.932, 10.021, 18.691], [7.791, 7.908, 20.784], [9.273, 2.709, 20.431], [8.883, 4.394, 24.515], [3.679, 9.634, 22.553], [1.146, 2.637, 22.748], [5.118, 0.823, 20.942], [5.499, 9.836, 18.74], [8.579, 0.991, 17.094], [10.452, 4.406, 20.607], [1.355, 0.987, 19.184], [6.087, 4.728, 17.206], [10.178, 9.636, 24.145], [4.206, 6.082, 20.583], [0.828, 7.884, 24.565], [0.822, 0.888, 24.567], [4.928, 2.637, 24.144], [5.12, 4.18, 20.638], [0.826, 4.384, 24.566], [8.201, 5.837, 18.912], [3.635, 7.887, 24.508], [4.058, 9.751, 20.486], [10.177, 2.637, 24.142], [6.485, 7.939, 19.011], [2.618, 4.453, 20.906], [7.082, 0.885, 18.568], [6.402, 9.635, 22.746], [8.925, 6.138, 22.557], [9.294, 4.75, 16.477], [9.168, 6.368, 17.281], [3.114, 6.421, 17.026], [8.093, 9.415, 18.673], [4.151, 10.41, 17.093], [2.848, 6.231, 19.105], [0.606, 2.885, 15.575], [0.079, 0.088, 15.001], [9.833, 9.878, 16.91], [5.877, 6.073, 19.485], [6.89, 5.352, 14.638], [2.144, 4.829, 17.223], [9.917, 7.876, 16.56], [5.935, 6.15, 16.026], [0.887, 0.734, 17.17], [7.853, 4.307, 20.914], [3.292, 1.428, 16.328], [9.577, 2.768, 17.0], [8.444, 9.476, 14.646], [4.842, 7.261, 17.542], [6.069, 0.225, 16.481], [6.586, 9.695, 14.909], [5.688, 4.639, 12.48], [5.613, 2.32, 18.854], [1.557, 1.394, 15.406], [8.139, 2.867, 18.706]]}, "structure_after_r2SCAN": {"cell_angstrom": [10.5, 10.5, 30.0], "elements": "Si Si O O Si O O Si O Si Si Si O O O O Si Si O O O O Si O O O O O Si O Si O O O O O Si O Si O Si O O O O O O O O O Si O Si Si Si Si O Si O O O O O Si Si O O O O O O Si O O O O O O Hf O O O O O Hf O O Hf O Hf O O Hf O O O Hf Hf O Hf Hf O O Hf O O O O Hf Hf O Hf Hf Hf O O O O Hf O O O O O O O Hf O Hf Hf O O Hf O O O O Hf Hf Hf O Hf O O O Nb Nb O Nb O O O Sc O O O O Nb O O O Sc O O O Nb O O Nb O", "tags": "10011110111001011101001010100101101010011100011111101000111000010011101011221221211222222111112112122221121222212121111222111111212221212121112211111111111111111111111111", "positions_angstrom": [[7.182, 4.658, 13.126], [10.06, 7.42, 6.529], [2.42, 7.739, 7.668], [3.622, 8.103, 9.979], [9.597, 10.312, 13.71], [0.623, 3.51, 9.629], [6.272, 5.646, 10.198], [6.4, 3.985, 7.076], [5.631, 10.113, 10.723], [2.55, 1.638, 12.05], [8.379, 2.271, 11.998], [7.18, 6.887, 6.223], [9.618, 8.591, 7.581], [4.143, 1.332, 12.084], [2.889, 2.609, 8.592], [0.643, 9.316, 9.986], [0.566, 3.573, 11.239], [7.575, 4.714, 9.807], [6.654, 5.325, 6.133], [0.191, 5.069, 11.725], [2.307, 5.9, 5.872], [6.117, 7.909, 5.492], [5.037, 5.253, 11.169], [0.992, 3.598, 7.066], [4.133, 4.262, 10.25], [8.722, 7.001, 5.663], [9.756, 7.542, 11.421], [6.251, 1.048, 8.639], [8.091, 9.01, 7.946], [7.798, 3.526, 10.855], [3.432, 8.661, 8.518], [1.98, 0.747, 10.842], [2.083, 1.186, 13.553], [0.709, 1.144, 8.513], [8.22, 5.748, 12.505], [4.889, 4.062, 7.645], [9.391, 5.99, 11.401], [2.571, 5.163, 8.346], [4.986, 8.916, 6.117], [1.8, 7.811, 11.861], [1.513, 0.076, 9.44], [10.504, 9.642, 12.582], [0.806, 8.001, 5.625], [0.138, 6.085, 7.29], [6.625, 2.439, 6.494], [5.915, -0.055, 13.376], [7.682, 1.127, 11.023], [0.251, 2.725, 18.715], [9.992, 2.502, 11.75], [8.86, 5.691, 9.911], [3.377, 7.841, 11.534], [2.778, 10.134, 8.51], [0.446, 8.596, 11.434], [1.266, 2.675, 8.4], [3.678, 4.028, 8.712], [6.469, 0.862, 7.015], [4.147, 6.46, 11.806], [4.88, 10.388, 12.101], [7.775, 3.174, 13.273], [7.447, 4.266, 8.275], [7.717, 10.283, 6.959], [4.834, 8.659, 7.724], [3.55, 8.438, 5.431], [6.889, 0.277, 9.941], [1.484, 5.181, 7.12], [7.299, 7.582, 7.709], [2.027, 3.151, 11.858], [7.845, 9.559, 9.438], [8.729, 1.024, 13.24], [5.354, 0.035, 6.09], [3.943, 9.106, 12.39], [2.321, 7.546, 6.053], [1.974, 7.731, 17.21], [4.172, 5.925, 15.437], [3.686, 4.324, 24.492], [6.132, 7.819, 24.54], [7.922, 0.792, 20.502], [6.451, 6.067, 22.728], [7.568, 0.819, 23.008], [10.404, 7.767, 20.654], [3.73, 6.064, 22.532], [0.241, 6.13, 18.736], [2.573, 8.031, 20.844], [8.985, 9.566, 22.531], [7.569, 4.318, 23.014], [8.939, 7.819, 24.489], [3.685, 0.82, 24.483], [2.32, 7.816, 23.01], [6.127, 0.814, 24.533], [1.638, 4.306, 19.152], [3.776, 9.2, 15.865], [10.413, 0.88, 20.543], [9.262, 9.513, 20.384], [5.125, 7.943, 20.544], [8.933, 0.821, 24.484], [6.085, 7.961, 14.933], [1.417, 7.83, 19.223], [10.233, 6.066, 24.117], [7.419, 7.096, 17.065], [2.32, 4.318, 23.014], [4.985, 9.564, 24.111], [6.45, 2.569, 22.726], [1.205, 9.567, 22.73], [6.633, 4.13, 19.124], [2.738, 2.541, 19.016], [6.13, 4.314, 24.543], [2.588, 0.752, 20.879], [8.979, 2.572, 22.532], [4.982, 6.065, 24.119], [2.317, 0.819, 23.012], [3.73, 2.575, 22.533], [9.362, 6.005, 20.512], [7.571, 7.816, 23.013], [4.179, 2.375, 20.46], [1.201, 6.066, 22.723], [0.29, 9.517, 18.891], [2.983, 9.954, 18.661], [7.85, 7.825, 20.758], [9.332, 2.641, 20.41], [8.937, 4.324, 24.489], [3.733, 9.564, 22.527], [1.2, 2.567, 22.722], [5.166, 0.744, 20.941], [5.55, 9.767, 18.73], [8.638, 0.908, 17.081], [10.515, 4.335, 20.61], [1.41, 0.924, 19.161], [6.12, 4.64, 17.203], [10.232, 9.566, 24.119], [4.28, 6.011, 20.561], [0.882, 7.814, 24.539], [0.876, 0.819, 24.541], [4.982, 2.567, 24.118], [5.177, 4.105, 20.61], [0.88, 4.315, 24.54], [8.294, 5.688, 18.876], [3.689, 7.818, 24.482], [4.108, 9.675, 20.457], [10.231, 2.567, 24.116], [6.535, 7.87, 18.985], [2.682, 4.4, 20.888], [7.145, 0.804, 18.549], [6.456, 9.565, 22.72], [8.979, 6.069, 22.531], [9.361, 4.642, 16.452], [9.237, 6.258, 17.256], [3.166, 6.368, 17.003], [8.144, 9.342, 18.658], [4.21, 10.334, 17.069], [2.919, 6.174, 19.087], [0.678, 2.803, 15.546], [0.124, 0.016, 14.991], [9.894, 9.799, 16.895], [5.971, 6.002, 19.488], [6.929, 5.272, 14.634], [2.214, 4.769, 17.226], [9.955, 7.794, 16.575], [5.989, 6.066, 16.022], [0.914, 0.684, 17.156], [7.911, 4.231, 20.898], [3.339, 1.34, 16.327], [9.66, 2.669, 16.99], [8.515, 9.367, 14.6], [4.892, 7.182, 17.543], [6.134, 0.098, 16.448], [6.656, 9.62, 14.847], [5.697, 4.577, 12.478], [5.67, 2.228, 18.847], [1.616, 1.311, 15.376], [8.199, 2.78, 18.688]]}, "run_times": ["melt and quench of 2 cells with the learned potential PET-MAD, 64 runs (170 atoms): 2,147 to 6,907 s each on 4 vCPUs (AMD EPYC, Intel Xeon).", "r²SCAN relaxation, 126 runs (170 atoms): 148 to 974 s each on 16 vCPUs (AMD EPYC, Intel Xeon).", "HSE06 single point, 4 runs (170 atoms): 543 to 800 s each on 16 vCPUs (AMD EPYC, Intel Xeon)."]}